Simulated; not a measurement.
{"formula": "NdNiB5O10", "space_group": "P2_1/c", "property": "surface energy and band edges", "of": {"face": "(0 1 0)", "termination": "half a plane of O, with 2 B (out of NiB2O2) at 0.49 Å, O at 0.79 Å, BO (out of BO2) at 0.90 Å, O (out of BO2) at 1.36 Å, NiO2 (out of NiB2O2) at 1.88 Å, O at 2.10 Å, half a plane of O at 2.31 Å, NdB2 at 2.54 Å, O at 2.76 Å, O at 2.86 Å, O at 3.26 Å, O at 3.36 Å, NdB2 at 3.58 Å, 2 O at 3.80 Å, O at 4.02 Å, NiB2O2 at 4.26 Å, O at 4.58 Å, BO2 at 4.71 Å and BO2 at 5.20 Å beneath it as cut"}, "method": {"name": "r²SCAN+U (U = 2.4 eV on Ni) on a slab, with HSE06 for the band edges that are marked so", "program": "our DFT code", "known_error": "Magnets with a gap are untested, and on ten faces of other crystals ionisation energies were on average 0.8 eV too low in r²SCAN and 0.4 eV off in HSE06, and up to 1.7 and 1.1 too low. No slab in those tests had a U."}, "notes": ["The cut parts groups that share a corner in the crystal, and leaves the bridging O on only one of them. Such a face may bond again in a way that wasn't found, and lie much lower.", "The slab was started in the crystal's magnetic order, and no other was tried at the face.", "The band edges are the crystal's own, and leave out the face's states in the gap.", "The moments are sizes, for each element's outermost atoms, however deep those lie. Each is within a sphere whose radius is about 0.4 of its atom's shortest bond, so a change in that bond at the face changes the value by that alone.", "The cut isn't flat, but goes round some atoms.", "With a U, the d or f electrons at a face may have several states, and no other was sought.", "The band edges leave out the 4f levels of Nd, which may really lie in the gap and set the ionisation energy or the affinity.", "The slab is bare and stoichiometric. A learned potential (PET-OMat) chose its cut and starting positions, from which r²SCAN+U relaxed it, with its middle held. A reconstruction may have been missed.", "The remaining notes are on the crystal's structure and ground state.", "Nd is calculated as trivalent, with its 4f electrons held in the core, so their moment and levels are left out. Its PAW file is pslibrary's, regenerated with an added f projector that was set by agreement with VASP.", "In our tests on oxides of divalent Mn or Ni, the gap in r²SCAN with a U was mostly too narrow, by up to 1.8 eV.", "r²SCAN+U can choose the wrong magnetic order, or give one to a crystal that really has none."], "caution": "Some of these results are doubtful; see the notes after them.", "values": {"surface_energy_J_per_m2": 1.16, "ionisation_energy_eV": 7.29, "electron_affinity_eV": 3.37, "ionisation_energy_hse06_eV": 8.05, "electron_affinity_hse06_eV": 2.86, "gap_at_face_eV": 3.05, "filled_surface_states_above_valence_top_eV": 0.59, "empty_surface_states_below_conduction_bottom_eV": 0.28, "tensile_surface_stress_averaged_over_directions_N_per_m": 0.0, "outer_atoms_move_out_from_slab_middle_A": {"O": -0.14}, "moment_within_spheres_of_topmost_atoms_μB": {"Ni": 1.66}, "their_moment_within_spheres_in_the_crystal_μB": {"Ni": 1.73}}, "structure": {"cell": {"a": 8.628, "b": 7.585, "c": 12.453, "beta": 130.37}, "sites": [["Nd", "4e", 0.0552, 0.181, 0.2352], ["Ni", "4e", 0.4748, 0.5882, 0.8723], ["B", "4e", 0.0907, 0.6752, 0.6078], ["B", "4e", 0.157, 0.5982, 1.0001], ["B", "4e", 0.2753, 0.0344, 0.0548], ["B", "4e", 0.348, 0.5785, 0.2603], ["B", "4e", 0.4819, 0.1871, 0.913], ["O", "4e", 0.0291, 0.7241, 0.987], ["O", "4e", 0.0912, 0.1074, 0.9183], ["O", "4e", 0.1195, 0.5493, 0.8822], ["O", "4e", 0.2014, 0.7108, 0.2335], ["O", "4e", 0.2333, 0.5264, 0.6481], ["O", "4e", 0.3183, 0.5364, 0.1306], ["O", "4e", 0.3202, 0.0879, 0.8055], ["O", "4e", 0.3252, 0.624, 0.5098], ["O", "4e", 0.4286, 0.1515, 0.4308], ["O", "4e", 0.4494, 0.1534, 0.1339]], "relaxed_in": "r²SCAN+U (U = 2.4 eV on Ni)", "starting_structure": "a measured one from the Crystallography Open Database", "slab": {"atoms": 204, "thickness_A": 22.8, "surface_cell": {"a": 8.63, "b": 9.5, "gamma": 86.6}}}, "ground_state": {"method": "r²SCAN+U", "program": "our DFT code", "energy_above_hull_meV_per_atom": 0, "magnetic_order_without_4f_moments": "ferromagnetic", "kind_of_order_is_decided_in_this_method": false}, "notes_on_the_results": {"notes": ["Relaxing forms new B–O bonds of 1.38 Å in place of severed ones.", "It moves O atoms by up to 1.7 Å, so the values are of a face that has rearranged, and may no longer end as it was cut.", "The cut breaks 7.3 B–O (1.39 to 1.49 Å), 7.3 Nd–O (2.40 to 2.86 Å) and 4.9 Ni–O (2.08 to 2.09 Å) bonds per nm², for the two new faces together.", "The remaining notes are on the crystal's structure and ground state.", "The magnetic order is undecided, since the lowest states are too close to rank with confidence."]}, "run_times": {"this_property": ["The learned potential PET-OMat, first guess at the structure, which DFT may not use (68 atoms): 21 s on 4 vCPUs (AMD EPYC).", "The learned potential PET-OMat, screening and relaxations of candidate slabs, 6 runs: from 9 s (at most 96 atoms) to 14 min (at most 200 atoms, 7 faces) on 16 vCPUs (AMD EPYC), summing to 26 min.", "Our DFT code, r²SCAN+U relaxation in a fixed cell, 6 runs (spin-polarised, cell with vacuum): from 2.8 min (136 atoms, 6 k-points, 7 steps) to 7.7 min (204 atoms, 6 k-points, 6 steps) on 16 vCPUs (Intel Xeon), summing to 30 min.", "Our DFT code, r²SCAN+U single point, 12 runs (spin-polarised): from 28 s (68 atoms, 3×3×3 k-mesh) to 4.2 min (204 atoms, 9 k-points, cell with vacuum) on 16 vCPUs (Intel Xeon), summing to 27 min.", "Our DFT code, r²SCAN+U single point with band energies, 5 runs (spin-polarised): from 21 s (68 atoms, 12 k-points, bands at 1 k-point) to 10 min (204 atoms, 9 k-points, bands at 17 k-points, cell with vacuum) on 16 vCPUs (Intel Xeon), summing to 26 min.", "Our DFT code, HSE06 single point with band energies (68 atoms, 12 k-points, bands at 3 k-points, spin-polarised): 15 min on 32 vCPUs (Intel Xeon).", "Our DFT code, HSE06 single point, unfinished (136 atoms, 4 k-points, spin-polarised, cell with vacuum): 10 h on 32 vCPUs (Intel Xeon).", "Our DFT code, HSE06 single point, 2 runs (136 atoms, spin-polarised, cell with vacuum): 1.7 h (2 k-points) and 3.6 h (4 k-points) on 32 vCPUs (Intel Xeon).", "Together these used 540 vCPU-hours.", "These runs were for 3 cuts of its faces together."]}}